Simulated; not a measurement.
{"formula": "CaNi2As2", "space_group": "I4/mmm", "property": "surface energy and work function", "of": {"face": "(1 0 1)", "termination": "As, with Ni at 0.44 Å beneath it as cut"}, "method": {"name": "r²SCAN on a slab", "program": "dft", "known_error": "In our r²SCAN tests, work functions were 0.2 eV too low on average and up to 0.7 (37 faces of 16 crystals), and five elements' mean surface energies within 21% of measurement; compounds' are untested."}, "notes": ["The slab has no spin, so any moment that Ni would take up at the face is left out.", "The surface stress is rough: in our test on one face of a metal, it went from 0.8 to 1.9 N/m with the mesh and the thickness.", "The cut breaks 18.4 Ca–As (3.15 Å), 9.2 Ni–As (2.34 Å), 9.2 Ni–Ni (2.87 Å) and 4.6 As–As (2.63 Å) bonds per nm², for the two new faces together.", "The slab is bare and stoichiometric. A learned potential (PET-OMat) chose its cut and starting positions, from which r²SCAN relaxed it. A reconstruction may have been missed, and no other thickness was tried."], "values": {"surface_energy_J_per_m2": 0.96, "work_function_eV": 4.68, "tensile_surface_stress_averaged_over_directions_N_per_m": 1.2, "outer_atoms_move_out_from_slab_middle_A": {"As": 0.1}}, "structure": {"cell": {"a": 4.055, "c": 9.935}, "sites": [["Ca", "2a", 0, 0, 0], ["Ni", "4d", 0, 0.5, 0.25], ["As", "4e", 0, 0, 0.3678]], "relaxed_in": "r²SCAN", "starting_structure": "a calculated one from the Materials Project", "slab": {"atoms": 20, "thickness_A": 15.0, "surface_cell": {"a": 4.06, "b": 5.74, "gamma": 110.7}}}, "ground_state": {"method": "r²SCAN", "program": "dft", "energy_above_hull_meV_per_atom": 0, "magnetic_order": "none"}, "notes_on_the_results": {"notes": ["Another cut of this face gives 1.01 J/m²."]}, "run_times": {"this_property": ["The learned potential PET-OMat, first guess at the structure, which DFT may not use (5 atoms): 9 s on 4 vCPUs (Intel Xeon).", "The learned potential PET-OMat, screening and relaxations of candidate slabs, 3 runs (at most 112 atoms): from 40 s (1 face) to 1.8 min (12 faces) on 16 vCPUs, summing to 3.3 min.", "r²SCAN relaxation in a fixed cell, 5 runs (cell with vacuum): from 29 s (20 atoms, 81 k-points, 5 steps) to 80 s (40 atoms, 36 k-points, 5 steps) on 16 vCPUs (AMD EPYC), summing to 4.9 min.", "r²SCAN single point, 7 runs: from 19 s (10 atoms, 1,372 k-points) to 84 s (30 atoms, 98 k-points, cell with vacuum) on 16 vCPUs (AMD EPYC), summing to 5.8 min.", "r²SCAN single point, 2 runs (5 atoms): 48 s (3,528 k-points) and 62 s (2,548 k-points) on 4 vCPUs (AMD EPYC).", "Together these used 3.9 vCPU-hours.", "These runs were for 5 cuts of its faces together."]}}